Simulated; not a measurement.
{"formula": "YFeRu", "space_group": "Imma", "property": "Mössbauer parameters", "of": {"nucleus": "99Ru"}, "method": {"name": "r²SCAN", "program": "dft", "known_error": "In our tests its isomer shifts missed 11 measured ones by 0.06 mm/s on average, of a range of 1.9."}, "notes": ["The parameters are for atoms at rest. Velocities are for the γ ray of 89.4 keV. The coupling is eQVzz, for the excited level's tabulated quadrupole moment Q of +231 mb (Stone, IAEA, INDC(NDS)-0833, 2021).", "The hyperfine field rests on the calculated magnetic order, leaves out its orbital and dipolar parts, which can be as large, and isn't given as a value. In our tests on two oxides, with parallel spins, it was 0.9 and 2.9 times the measured one.", "The isomer shift is against Ru metal, from the density at the nucleus by a straight line that is fitted to the measured shifts of 11 sites. Four of those are complex ions, which we calculated in salts of our own choice. We haven't compared this nucleus's calculated couplings with measured ones.", "The gradients are those of the magnetic state, whose order, uneven filling of the orbitals or slight distortion can give a site a gradient or an asymmetry that the structure's symmetry forbids.", "The remaining notes are on the crystal's structure and ground state.", "r²SCAN puts the magnetic metals Cr, Fe and Co too low in energy beside many of their compounds, so one that has been made can seem unstable, most of all where that element is among its competing phases.", "r²SCAN can give a metal moments that are too large, or that the real one lacks, and can choose the wrong order."], "values": {"sites": {"Ru": {"isomer_shift_mm_per_s": 0.1, "quadrupole_coupling_mm_per_s": -0.49, "Vzz_1e21_V_per_m2": -6.39, "asymmetry": 0.03, "Vzz_axis": "at 35° to its shortest bond (to Fe)", "contact_hyperfine_field_T": null}}}, "structure": {"cell": {"a": 5.215, "b": 5.395, "c": 7.372}, "sites": [["Y", "4e", 0, 0.25, 0.6264], ["Fe", "4c", 0.25, 0.25, 0.25], ["Ru", "4a", 0, 0, 0]], "relaxed_in": "r²SCAN", "starting_structure": "a calculated one from the Open Quantum Materials Database"}, "ground_state": {"method": "r²SCAN", "program": "dft", "energy_above_hull_meV_per_atom": 3, "magnetic_order": "ferromagnetic"}, "notes_on_the_results": {"notes": ["At Ru the calculation gives a contact hyperfine field of −30.3 T, counted as positive along the crystal's net spin moment.", "By Löwdin's projections, Ru's d orbitals hold 7.46 electrons, and dxy + dx²−y² − (dxz + dyz)/2 − dz² is +0.15, with z along the axis of Vzz. These counts move charge from anions to cations, so they compare only between sites with like neighbours, and to about 0.03 electron. A positive imbalance makes Vzz more positive, but uneven p orbitals, which aren't counted, often outweigh it."]}, "run_times": {"this_property": ["r²SCAN single point with electric field gradients, 2 runs (6 atoms, spin-polarised): 44 s (12×12×12 k-mesh) and 2.4 min (16×16×16 k-mesh) on 16 vCPUs (AMD EPYC).", "r²SCAN single point (6 atoms, 10×10×10 k-mesh, spin-polarised): 29 s on 16 vCPUs (AMD EPYC).", "Together these used 57 vCPU-minutes."]}}